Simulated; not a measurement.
{"formula": "SrY2Te4", "space_group": "P2/m", "property": "dielectric response", "method": {"name": "r²SCAN perturbation theory for the field, and r²SCAN+rVV10 finite displacements for the vibrations, at 0 K", "program": "dft", "known_error": "In our tests against measurements, in r²SCAN, electronic permittivities of main-group and closed-shell compounds were typically 4% too high (65 crystals), and static ones under 20 were 4% off (85, mostly measured at room temperature)."}, "notes": ["In our tests on crystals that have gaps under 1.5 eV and no Pb or Bi, the electronic permittivity was up to 40% off.", "The indices and the reflectance, at normal incidence, hold well below the gap and above the vibrations, and the polarisability is by Clausius and Mossotti's relation. A single permittivity is a mean over directions, and the single index and the reflectance follow from the mean electronic permittivity. The principal indices are listed lowest first, and the birefringence is their spread.", "Tensors have x along a and y in the plane of a and b, and a Born tensor is that of the atom at its site's listed position, with a row for each direction of the field. An element's sites are numbered in the structure's order.", "The listed frequencies are harmonic, at Γ and transverse, with each degenerate set given once. Stability away from Γ wasn't calculated.", "The values leave out spin–orbit coupling.", "The remaining notes are on the crystal's structure and ground state.", "Without spin–orbit coupling, a narrow gap in r²SCAN+rVV10 of a compound of Sb, Te, Hg or Tl can be too wide as well as too narrow.", "With spin–orbit coupling a gap in r²SCAN+rVV10 is usually too narrow, so it needn't be nearer the real one than the gap without."], "caution": "Some of these results are doubtful; see the notes after them.", "structure": {"cell": {"a": 7.536, "b": 4.436, "c": 7.993, "beta": 107.76}, "sites": [["Sr", "1a", 0, 0, 0], ["Y", "1f", 0, 0.5, 0.5], ["Y", "1g", 0.5, 0, 0.5], ["Te", "2m", 0.2447, 0, 0.7279], ["Te", "2n", 0.2644, 0.5, 0.2664]], "relaxed_in": "r²SCAN+rVV10", "starting_structure": "a calculated one, made by putting other elements into a structure from the Materials Project or the Crystallography Open Database and relaxing it with the learned potential PET-OMat"}, "values": {"static_permittivity": 13.5, "electronic_permittivity": 6.78, "ionic_permittivity": 6.67, "refractive_index": 2.6, "principal_refractive_indices": [2.392, 2.688, 2.721], "birefringence": 0.329, "reflectance_below_the_gap": 0.198, "electronic_polarisability_Å3_per_formula_unit": 40.0, "static_permittivity_tensor": [[15.3, 0, -0.1], [0, 15.2, 0], [-0.1, 0, 9.87]], "electronic_permittivity_tensor": [[7.4, 0, -0.09], [0, 7.23, 0], [-0.09, 0, 5.73]], "born_charges_e": [{"site": "Sr", "mean": 2.75, "tensor": [[2.18, 0, -0.18], [0, 2.24, 0], [-0.17, 0, 3.82]]}, {"site": "Y1", "mean": 3.15, "tensor": [[3.47, 0, 0.1], [0, 4.24, 0], [-0.12, 0, 1.74]]}, {"site": "Y2", "mean": 3.78, "tensor": [[5.0, 0, -0.16], [0, 4.15, 0], [0.05, 0, 2.2]]}, {"site": "Te1", "mean": -2.42, "tensor": [[-3.04, 0, 0.64], [0, -2.46, 0], [0.62, 0, -1.75]]}, {"site": "Te2", "mean": -2.42, "tensor": [[-2.29, 0, -0.52], [0, -2.86, 0], [-0.5, 0, -2.12]]}], "infrared_active_frequencies_cm-1": [50, 55, 71, 102, 116, 124, 128, 137, 139, 150, 184, 191], "permittivity_that_each_adds": [0.16, 0.24, 0.25, 0.0, 0.39, 0.7, 1.3, 1.66, 1.11, 0.67, 0.02, 0.15], "other_optical_frequencies_cm-1": [85, 86, 106, 109, 110, 136], "highest_polar_longitudinal_frequency_cm-1": 206}, "ground_state": {"method": "r²SCAN+rVV10", "program": "dft", "energy_above_hull_meV_per_atom": 17, "magnetic_order": "none"}, "notes_on_the_results": {"notes": ["The least direct gap is only 0.99 eV in r²SCAN+rVV10, whose gaps are usually too narrow, so the electronic permittivity and the figures that grow with it may be too large. In our tests r²SCAN's ε∞ was 7% above measurement in GaAs, but 29% in Cu₂O, whose band edge has d states.", "Of the 6.67 that the ions add to the mean permittivity, 1.66 comes from the vibration at 137 cm⁻¹ (kinetic energy 41% Y, 41% Te and 19% Sr), 1.30 from that at 128 cm⁻¹ (77% Y and 23% Te) and 1.11 from that at 139 cm⁻¹ (44% Y, 42% Te and 13% Sr). The lowest vibration that adds 0.1 or more is at 50 cm⁻¹ (63% Te, 20% Y and 16% Sr), and adds 0.16. The polar vibrations' mean frequency, weighted by what each adds and taken over inverse squares, is 112 cm⁻¹.", "The lowest optical vibration's kinetic energy is 63% Te, 20% Y and 16% Sr, and the highest one's 78% Y and 18% Te.", "The structure's symmetry forbids piezoelectricity.", "The remaining notes are on the crystal's structure and ground state.", "The crystal lies 17 meV per atom above another structure of this formula, one built by analogy with a form of BaY₂Te₄, in space group Pnma."]}, "run_times": {"this_property": ["r²SCAN+rVV10 finite-difference Γ-point phonons with their ground state (7 atoms, 100 k-points): 35 s on 16 vCPUs (AMD EPYC).", "r²SCAN DFPT permittivity and Born charges with their ground state (7 atoms, 100 k-points, further k-points of its own for the field's response): 84 s on 4 vCPUs (AMD EPYC 9R45).", "Together these used 15 vCPU-minutes."]}}